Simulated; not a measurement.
{"material": "amorphous SiO₂/largely crystalline HfO₂ with an oxide layer of 50% Ga and 50% Ti", "family": "dipole layers between amorphous silica and largely crystalline hafnia", "design": {"dopant": "Ga", "codopant": "Ti", "share": 50}, "added_cations_1e14_per_cm2": {"Ga": 3.63, "Ti": 3.63}, "method": "Learned potentials made this structure. NEP89 quenched the two films, and PET-MAD relaxed them, and then, with every mass set to 25 u, melted the middle of the stack at 5000 K, held it at 3200 K for 4.5 ps, cooled it to 1400 K in 9 ps and then to 100 K, and relaxed it. r²SCAN at 500 eV (PAW, Γ point, dipole correction) then relaxed it for up to 12 steps, towards 0.12 eV/Å. Atoms tagged 0 stayed where the potentials put them, and those tagged 2 moved as one body. The undoped stacks' and crystalline oxides' values were calculated beforehand in the DFT code, with the same PAW files. A threshold shift is the vacuum step of a blank, which is the same stack with a layer of HfO₂, less this stack's.", "check_against_measurements": "This method missed its check: for six elements, differences between mean shifts were 0.32 V off, where 0.25 was allowed and predicting no change gives 0.44. That supports a large change's direction, and not its size. The other quantities are unchecked. No measured shift was compared for Ga. Measured with Ti alone, in other stacks: about +0.25 V for 1 nm of its oxide (Maeng et al., Applied Physics Letters 96, 082905, 2010).", "limits": "There is no silicon channel, gate metal or fixed charge, and the layer was put at the interface by hand. The potentials have no explicit long-range electrostatics. PET-MAD's energies favour large dipoles more than r²SCAN's do, so it probably exaggerates differences between layers. The slab's free faces can set its gap. The melt's height is fixed by an assumed volume for each oxide, which the added thickness mostly repeats.", "note": "This is one small glass. Its step scatters from glass to glass by 0.6 to 1.2 V, depending on the layer, so only the mean of many is a prediction. A state's shares are as the DFT code divides it among the atoms, and another division would give other shares.", "zero_of_the_shifts": "The blank only adds HfO₂ to HfO₂, which should shift nothing, yet its vacuum step lies 0.26 ± 0.05 V from that of the stack with no layer, for an unknown cause. So the zero of these shifts is unsure by about that much, and those from the blank were mostly more negative than the measured ones.", "threshold_shift_of_all_cells_V": {"mean": 0.102, "standard_error": 0.063, "cells": 127, "mean_from_the_stack_with_no_layer": 0.364}, "r2SCAN": {"vacuum_step_hafnia_less_silica_eV": -1.306, "slab_gap_eV": 3.297, "highest_filled_state_shares": {"O": 0.96, "Si": 0.0, "Hf": 0.04, "Ti": 0.0, "Ga": 0.0}, "lowest_empty_state_shares": {"O": 0.23, "Si": 0.0, "Hf": 0.09, "Ti": 0.67, "Ga": 0.0}, "threshold_shift_V": 0.216, "largest_force_left_eV_per_angstrom": 0.107, "dopants": {"Ga": {"effective_coordination_number": 3.6, "oxygen_bond_angstrom": 1.812, "share_of_its_oxygens_on_Si": 0.58, "share_of_its_oxygens_on_Hf": 0.58}, "Ti": {"effective_coordination_number": 4.27, "oxygen_bond_angstrom": 1.872, "share_of_its_oxygens_on_Si": 0.17, "share_of_its_oxygens_on_Hf": 0.78}}, "Si_O_Si_bridges": 40, "oxygens_on_one_Si": 16, "O_O_bonds": 0}, "structure_from_the_learned_potentials": {"cell_angstrom": [10.5, 10.5, 29.0], "elements": "O O O Si O O Si Si O O O O O O Si O O Si Si O O O Si O O Si Si Si Si O O O Si Si O O O O O O O O O Si O Si O O O O O O Si Si Si O Si O Si O Si O O Si O Si Si O O O O O O O Hf Hf O O O Hf O O O Hf O Hf Hf O O O O Hf O Hf O O Hf O Hf O Hf O O Hf O Hf O O O O O O Hf O O O O Hf Hf Hf O O O O O Hf O Hf O O O Hf Hf Hf O O Hf O Hf O O O O O O O Ti O O O Ti O O O O Ga O Ti Ga Ga O O O Ga Ti O", "tags": "0101010001001100011110011111000000101000011100110011001110000000111100112121111221111222211111112111122221221222211122112221111212112112212211211111111111111111111111", "positions_angstrom": [[1.491, 1.993, 8.936], [2.437, 3.962, 10.453], [9.067, 2.102, 5.43], [6.306, 9.378, 10.757], [9.126, 8.83, 7.587], [3.79, 1.718, 10.24], [10.117, 4.784, 8.311], [3.852, 3.66, 6.599], [1.049, 8.034, 7.654], [5.04, 8.458, 10.35], [8.272, 7.332, 5.587], [5.706, 0.946, 8.157], [7.205, 2.064, 9.988], [0.446, 10.095, 9.195], [5.2, 6.271, 7.213], [8.322, 10.027, 5.392], [3.523, 3.583, 8.159], [0.588, 1.031, 9.943], [3.252, 2.493, 14.128], [10.143, 4.838, 9.894], [1.079, 0.976, 11.506], [2.605, 4.09, 5.686], [10.39, 8.672, 8.59], [8.713, 7.707, 17.539], [8.794, 6.302, 11.681], [8.437, 2.156, 11.047], [0.232, 8.527, 13.742], [9.565, 4.934, 11.383], [1.323, 4.971, 6.061], [8.034, 4.657, 5.784], [4.728, 7.453, 6.207], [4.507, 6.543, 8.661], [7.152, 0.854, 8.908], [3.943, 8.838, 6.503], [2.664, 7.718, 10.33], [4.949, 4.838, 6.509], [8.608, 3.664, 11.655], [9.481, 3.463, 7.607], [6.614, 1.457, 5.711], [8.233, 0.871, 7.689], [0.058, 4.29, 5.321], [7.239, 9.891, 9.549], [6.352, 9.328, 16.928], [3.897, 7.89, 9.311], [1.112, 4.947, 7.689], [1.286, 8.006, 6.042], [9.658, 1.768, 10.077], [3.367, 6.189, 12.452], [4.82, 10.1, 6.076], [6.773, 6.34, 7.474], [0.403, 4.902, 12.376], [9.731, 7.969, 9.938], [9.26, 3.594, 5.99], [5.319, 1.043, 6.566], [2.846, 2.806, 9.427], [7.502, 3.487, 15.576], [4.179, 0.896, 11.594], [9.29, 6.03, 7.672], [9.034, 8.709, 5.963], [0.013, 8.662, 5.313], [8.076, 6.075, 6.59], [2.578, 8.879, 5.653], [1.52, 6.485, 5.564], [8.101, 0.973, 6.066], [7.374, 8.441, 11.53], [6.711, 4.872, 15.346], [8.906, 7.893, 11.346], [3.184, 6.876, 20.168], [3.565, 8.89, 8.082], [4.25, 2.17, 6.17], [3.267, 10.091, 11.912], [5.888, 0.115, 14.129], [6.974, 5.308, 22.98], [0.128, 1.471, 17.061], [4.262, 5.545, 23.08], [4.464, 8.482, 19.466], [5.1, 3.775, 19.074], [8.652, 10.279, 18.486], [10.182, 4.396, 15.529], [4.378, 1.642, 23.12], [8.286, 0.193, 23.122], [10.174, 2.337, 13.952], [8.345, 5.24, 17.776], [10.091, 8.804, 18.811], [0.586, 6.12, 17.643], [7.043, 7.235, 22.294], [1.48, 3.501, 21.511], [5.34, 7.258, 23.513], [0.06, 3.425, 23.099], [6.006, 10.309, 19.425], [5.326, 7.328, 15.736], [9.228, 2.379, 15.927], [8.232, 2.125, 17.828], [1.652, 0.149, 16.451], [8.434, 1.296, 20.712], [7.72, 6.171, 15.395], [9.636, 9.015, 22.915], [3.33, 5.22, 17.754], [6.755, 7.125, 17.213], [7.583, 4.023, 19.931], [9.848, 1.536, 19.145], [8.102, 7.993, 23.687], [8.389, 6.118, 21.149], [9.252, 5.045, 22.674], [5.769, 1.892, 21.687], [6.94, 3.675, 18.077], [2.792, 2.052, 22.038], [4.972, 5.332, 21.265], [0.606, 10.361, 19.646], [2.408, 4.958, 22.517], [3.057, 10.434, 23.279], [8.561, 8.949, 21.205], [6.464, 3.814, 21.532], [3.381, 8.169, 17.87], [3.435, 9.546, 20.904], [2.581, 4.029, 19.916], [10.335, 6.705, 23.16], [4.251, 8.872, 22.749], [3.989, 2.836, 17.46], [5.025, 9.292, 15.236], [4.709, 3.592, 23.594], [5.57, 10.453, 23.24], [8.097, 3.232, 22.578], [3.299, 9.902, 15.681], [0.131, 7.187, 19.902], [9.568, 5.407, 19.438], [5.757, 1.885, 17.482], [9.463, 1.737, 22.456], [10.213, 3.54, 19.164], [0.284, 0.287, 23.067], [2.561, 6.482, 15.516], [9.638, 6.272, 16.24], [6.906, 0.052, 21.614], [4.163, 6.33, 14.333], [5.807, 7.073, 18.931], [2.955, 7.285, 22.975], [1.765, 0.156, 21.546], [10.288, 7.42, 14.798], [1.372, 6.762, 21.768], [5.876, 8.706, 21.346], [0.46, 1.811, 21.0], [0.181, 5.064, 21.188], [0.914, 8.731, 21.883], [5.945, 5.039, 16.818], [8.384, 0.761, 15.294], [5.672, 0.219, 11.434], [3.842, 5.198, 19.585], [3.983, 2.978, 15.468], [1.608, 8.12, 12.998], [5.638, 4.989, 14.162], [6.924, 0.288, 17.97], [2.376, 3.847, 13.601], [4.427, 8.174, 13.528], [9.66, 8.696, 12.534], [2.08, 1.444, 14.507], [2.316, 4.851, 11.93], [0.835, 9.021, 17.265], [2.352, 6.722, 17.274], [0.718, 0.947, 13.274], [7.488, 0.698, 13.774], [2.777, 1.368, 17.654], [4.103, 1.973, 12.845], [0.438, 10.005, 14.413], [0.52, 3.958, 14.0], [3.115, 8.272, 12.076], [8.287, 1.096, 12.247]]}, "structure_after_r2SCAN": {"cell_angstrom": [10.5, 10.5, 29.0], "elements": "O O O Si O O Si Si O O O O O O Si O O Si Si O O O Si O O Si Si Si Si O O O Si Si O O O O O O O O O Si O Si O O O O O O Si Si Si O Si O Si O Si O O Si O Si Si O O O O O O O Hf Hf O O O Hf O O O Hf O Hf Hf O O O O Hf O Hf O O Hf O Hf O Hf O O Hf O Hf O O O O O O Hf O O O O Hf Hf Hf O O O O O Hf O Hf O O O Hf Hf Hf O O Hf O Hf O O O O O O O Ti O O O Ti O O O O Ga O Ti Ga Ga O O O Ga Ti O", "tags": "0101010001001100011110011111000000101000011100110011001110000000111100112121111221111222211111112111122221221222211122112221111212112112212211211111111111111111111111", "positions_angstrom": [[1.491, 1.993, 8.936], [2.449, 3.898, 10.447], [9.067, 2.102, 5.43], [6.375, 9.341, 10.73], [9.126, 8.83, 7.587], [3.81, 1.649, 10.183], [10.117, 4.784, 8.311], [3.852, 3.66, 6.599], [1.049, 8.034, 7.654], [5.1, 8.426, 10.323], [8.272, 7.332, 5.587], [5.706, 0.946, 8.157], [7.242, 2.075, 9.968], [0.433, 10.098, 9.153], [5.2, 6.271, 7.213], [8.322, 10.027, 5.392], [3.523, 3.583, 8.159], [0.612, 1.01, 9.92], [3.41, 2.395, 14.05], [10.153, 4.827, 9.892], [1.192, 0.877, 11.43], [2.605, 4.09, 5.686], [10.39, 8.672, 8.59], [8.977, 7.43, 17.354], [8.88, 6.279, 11.715], [8.463, 2.148, 11.046], [0.383, 8.377, 13.672], [9.621, 4.899, 11.395], [1.323, 4.971, 6.061], [8.034, 4.657, 5.784], [4.728, 7.453, 6.207], [4.507, 6.543, 8.661], [7.152, 0.854, 8.908], [3.943, 8.838, 6.503], [2.7, 7.717, 10.311], [4.949, 4.838, 6.509], [8.648, 3.646, 11.68], [9.481, 3.463, 7.607], [6.614, 1.457, 5.711], [8.233, 0.871, 7.689], [0.058, 4.29, 5.321], [7.28, 9.875, 9.514], [6.591, 9.064, 16.759], [3.924, 7.894, 9.299], [1.112, 4.947, 7.689], [1.286, 8.006, 6.042], [9.704, 1.77, 10.107], [3.555, 6.092, 12.303], [4.82, 10.1, 6.076], [6.773, 6.34, 7.474], [0.481, 4.813, 12.352], [9.769, 7.944, 9.933], [9.26, 3.594, 5.99], [5.319, 1.043, 6.566], [2.864, 2.766, 9.411], [7.716, 3.172, 15.312], [4.243, 0.844, 11.535], [9.29, 6.03, 7.672], [9.034, 8.709, 5.963], [0.013, 8.662, 5.313], [8.076, 6.075, 6.59], [2.578, 8.879, 5.653], [1.52, 6.485, 5.564], [8.101, 0.973, 6.066], [7.446, 8.421, 11.518], [6.964, 4.588, 15.12], [8.976, 7.862, 11.352], [3.462, 6.594, 19.952], [3.565, 8.89, 8.082], [4.25, 2.17, 6.17], [3.354, 10.042, 11.936], [5.982, 0.052, 14.108], [7.281, 5.013, 22.759], [0.367, 1.193, 16.894], [4.568, 5.25, 22.859], [4.8, 8.248, 19.232], [5.396, 3.531, 18.894], [8.9, 10.01, 18.277], [10.383, 4.106, 15.436], [4.685, 1.347, 22.898], [8.592, -0.102, 22.901], [10.338, 2.093, 13.801], [8.615, 4.966, 17.58], [10.326, 8.521, 18.653], [0.886, 5.837, 17.427], [7.35, 6.94, 22.072], [1.786, 3.206, 21.29], [5.647, 6.963, 23.292], [0.366, 3.13, 22.878], [6.264, 10.035, 19.216], [5.633, 7.098, 15.496], [9.458, 2.106, 15.788], [8.475, 1.868, 17.655], [1.881, -0.129, 16.337], [8.719, 1.006, 20.505], [7.999, 5.866, 15.19], [9.943, 8.721, 22.694], [3.62, 4.957, 17.559], [7.02, 6.861, 16.989], [7.889, 3.726, 19.72], [10.125, 1.262, 18.949], [8.409, 7.698, 23.465], [8.696, 5.823, 20.928], [9.559, 4.75, 22.452], [6.076, 1.597, 21.465], [7.191, 3.428, 17.88], [3.099, 1.757, 21.817], [5.279, 5.037, 21.044], [0.871, 10.075, 19.441], [2.714, 4.663, 22.296], [3.363, 10.139, 23.058], [8.868, 8.654, 20.984], [6.77, 3.519, 21.31], [3.707, 7.917, 17.65], [3.735, 9.256, 20.678], [2.894, 3.683, 19.667], [10.642, 6.41, 22.938], [4.558, 8.577, 22.528], [4.214, 2.589, 17.352], [5.228, 9.086, 15.095], [5.016, 3.298, 23.373], [5.876, 10.158, 23.018], [8.404, 2.937, 22.357], [3.475, 9.625, 15.491], [0.414, 6.89, 19.689], [9.851, 5.111, 19.236], [5.993, 1.637, 17.304], [9.77, 1.442, 22.235], [10.501, 3.25, 18.946], [0.591, -0.008, 22.846], [2.876, 6.251, 15.329], [9.897, 6.004, 16.083], [7.212, -0.243, 21.393], [4.461, 6.13, 14.135], [6.089, 6.791, 18.712], [3.262, 6.99, 22.754], [2.072, -0.139, 21.325], [10.476, 7.214, 14.665], [1.678, 6.468, 21.547], [6.183, 8.411, 21.125], [0.756, 1.528, 20.781], [0.487, 4.762, 20.963], [1.22, 8.437, 21.661], [6.221, 4.778, 16.6], [8.586, 0.47, 15.203], [5.734, 0.185, 11.373], [4.118, 4.932, 19.398], [4.162, 2.861, 15.378], [1.734, 7.958, 12.896], [5.888, 4.744, 13.939], [7.192, 0.043, 17.757], [2.508, 3.73, 13.521], [4.662, 8.026, 13.37], [9.766, 8.658, 12.521], [2.282, 1.302, 14.427], [2.398, 4.813, 11.903], [1.099, 8.719, 17.121], [2.646, 6.462, 17.09], [0.958, 0.741, 13.2], [7.572, 0.661, 13.764], [3.039, 1.09, 17.52], [4.258, 1.94, 12.751], [0.677, 9.822, 14.373], [0.656, 3.72, 13.87], [3.261, 8.2, 12.037], [8.27, 1.068, 12.205]]}, "run_times": ["melt and quench of 2 cells with the learned potential PET-MAD, 64 runs (166 atoms): 3,446 to 5,649 s each on 4 vCPUs (AMD EPYC).", "r²SCAN relaxation, 128 runs (166 atoms): 92 to 744 s each on 16 vCPUs (AMD EPYC, Intel Xeon).", "HSE06 single point, 4 runs (166 atoms): 446 to 1,304 s each on 16 vCPUs (AMD EPYC, Intel Xeon)."]}